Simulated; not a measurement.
{"formula": "Cd3O2Cl2", "space_group": "P2_1/c", "property": "electric field gradients and quadrupole couplings", "method": {"name": "r²SCAN", "program": "dft", "known_error": "In our tests on 74 crystals, 83 quadrupole couplings of various elements lay typically 10% from the measured ones, and within 25% four times in five, though small ones can be far off."}, "notes": ["The gradients are for atoms at rest. Vzz is the tensor's principal value of largest size. A coupling is the size of eQVzz/h, for the isotope's tabulated quadrupole moment Q (Stone, IAEA, INDC(NDS)-0833, 2021). A site's number counts its element's sites in the structure's order.", "The remaining notes are on the crystal's structure and ground state.", "The gap of an oxide of Zn, Cd, In or tetravalent Sn in r²SCAN is often half the real one."], "caution": "Some of these results are doubtful; see the notes after them.", "values": {"sites": {"Cd1": {"Vzz_1e21_V_per_m2": -25.1, "asymmetry": 0.25}, "Cd2": {"Vzz_1e21_V_per_m2": -17.1, "asymmetry": 0.85}, "O": {"Vzz_1e21_V_per_m2": -2.42, "asymmetry": 0.16, "isotope": "17O", "quadrupole_coupling_size_MHz": 1.5, "highest_NQR_line_MHz": 0.446}, "Cl": {"Vzz_1e21_V_per_m2": -5.1, "asymmetry": 0.46, "Vzz_axis": "at 73° to its shortest bond (to Cd)", "isotope": "35Cl", "quadrupole_coupling_size_MHz": 10.1, "highest_NQR_line_MHz": 5.22}}}, "structure": {"cell": {"a": 6.403, "b": 6.725, "c": 6.69, "beta": 115.81}, "sites": [["Cd", "2a", 0, 0, 0], ["Cd", "4e", 0.4126, 0.1281, 0.7718], ["O", "4e", 0.3324, 0.1132, 0.0636], ["Cl", "4e", 0.1923, 0.6346, 0.9332]], "relaxed_in": "r²SCAN", "starting_structure": "a calculated one from the Materials Project"}, "ground_state": {"method": "r²SCAN", "program": "dft", "energy_above_hull_meV_per_atom": 0, "magnetic_order": "none"}, "notes_on_the_results": {"notes": ["By Löwdin's projections, Cl's p orbital along the axis of Vzz holds 1.94 electrons, and the two across it 1.89 each on average. These counts move charge from anions to cations, so they compare only between sites with like neighbours, and to about 0.03 electron. In our tests an imbalance of under 0.2 electron followed the gradient poorly.", "Where the asymmetry is near 1, Vzz's sign and axis say little."]}, "run_times": {"this_property": ["r²SCAN single point with electric field gradients (14 atoms, 144 k-points): 27 s on 4 vCPUs (AMD EPYC).", "r²SCAN single point (14 atoms, 144 k-points): 33 s on 4 vCPUs (AMD EPYC).", "Together these used 4.0 vCPU-minutes."]}}